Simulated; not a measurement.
{"formula": "HoAuPb", "space_group": "F-43m", "property": "surface energy and work function", "of": {"face": "(1 1 1)", "terminations": ["Pb, with Au at 0.97 Å beneath it as cut", "Ho, with Au at 0.98 Å beneath it as cut"]}, "method": {"name": "r²SCAN on a slab", "program": "our DFT code", "known_error": "In our r²SCAN tests, work functions were 0.2 eV too low on average and up to 0.7 (37 faces of 16 crystals), and five elements' mean surface energies within 21% of measurement; compounds' are untested."}, "notes": ["The surface stress is rough: in our test on one face of a metal, it went from 0.8 to 1.9 N/m with the mesh and the thickness.", "The cut breaks 15.2 Ho–Pb (3.38 Å), 5.1 Au–Pb (2.93 Å) and 5.1 Ho–Au (2.93 Å) bonds per nm², for the two new faces together.", "The slab's two sides differ, so its energy and stress are their means, and any pair of numbers is in the order of the terminations.", "The slab is bare and stoichiometric. A learned potential (PET-OMat) chose its cut and starting positions, from which r²SCAN relaxed it, with its middle held. A reconstruction may have been missed, and no other thickness was tried.", "The values leave out spin–orbit coupling.", "The remaining notes are on the crystal's structure and ground state.", "Ho is calculated as trivalent, with its 4f electrons held in the core, so their moment and levels are left out. Its PAW file is pslibrary's, regenerated with an added f projector that was set by agreement with VASP.", "The ground state's values with spin–orbit coupling are our DFT code's without it, plus the changes that VASP finds in r²SCAN, since our DFT code can't add it with our PAW files that hold 4f electrons in the core."], "caution": "The crystal's structure or ground state is in some doubt; see the notes after the results.", "values": {"mean_surface_energy_J_per_m2": 1.18, "work_function_eV": [4.13, 3.22], "mean_tensile_surface_stress_averaged_over_directions_N_per_m": -0.1, "outer_atoms_move_out_from_slab_middle_A": [{"Pb": -0.21}, {"Ho": -0.19}]}, "structure": {"cell": {"a": 6.756}, "sites": [["Ho", "4a", 0, 0, 0], ["Au", "4c", 0.25, 0.25, 0.25], ["Pb", "4b", 0.5, 0.5, 0.5]], "relaxed_in": "r²SCAN", "starting_structure": "a measured one from the Crystallography Open Database", "slab": {"atoms": 12, "thickness_A": 15.6, "surface_cell": {"a": 4.78, "b": 4.78, "gamma": 120.0}}}, "ground_state": {"method": "r²SCAN", "program": "our DFT code", "energy_above_hull_meV_per_atom": 0, "magnetic_order_without_4f_moments": "none"}, "notes_on_the_results": {"notes": ["The remaining notes are on the crystal's structure and ground state.", "The ground state's bands, in r²SCAN, touch or overlap only slightly, and that functional can close a real gap."]}, "run_times": {"this_property": ["The learned potential PET-OMat, first guess at the structure, which DFT may not use (3 atoms): 11 s on 4 vCPUs (AMD EPYC).", "The learned potential PET-OMat, screening and relaxations of candidate slabs, 3 runs (at most 112 atoms): from 27 s (1 face) to 2.1 min (8 faces) on 16 vCPUs (AMD EPYC), summing to 3.0 min.", "Our DFT code, r²SCAN relaxation in a fixed cell, 3 runs (cell with vacuum): from 12 s (12 atoms, 64 k-points, 5 steps) to 49 s (21 atoms, 48 k-points, 4 steps) on 16 vCPUs (AMD EPYC), summing to 1.7 min.", "Our DFT code, r²SCAN single point, 2 runs (cell with vacuum): 37 s (21 atoms, 96 k-points) and 42 s (30 atoms, 64 k-points) on 16 vCPUs (AMD EPYC).", "Our DFT code, r²SCAN single point, 4 runs: from 60 s (12 atoms, 144 k-points, cell with vacuum) to 2.1 min (3 atoms, 2,688 k-points) on 4 vCPUs (Intel Xeon), summing to 6.0 min.", "Together these used 2.0 vCPU-hours.", "These runs were for 3 cuts of its faces together."]}}